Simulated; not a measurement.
{"formula": "Mn2RhTe6", "space_group": "P-31m", "property": "Bader charges", "method": {"name": "r²SCAN+rVV10, with Bader's analysis of the density", "program": "our DFT code", "known_error": "In our tests on over 100 crystals, our DFT code's and VASP's mean charges of an element differed by 0.01 e in the median, and by about 0.3 e at most, in perchlorates, where our DFT code's match a calculation with all the electrons."}, "notes": ["A Bader charge is not an oxidation state: in a salt it's usually smaller, and in an alloy it also counts how the atoms share the space.", "Our own script averages the atoms' charges, and gives any maximum of the density on a bond between two like atoms of a non-metal or metalloid to those atoms.", "Electrons between the atoms, as in an electride, count as an atom's unless the density has a maximum there.", "The values leave out spin–orbit coupling.", "The remaining notes are on the crystal's structure and ground state.", "r²SCAN+rVV10 can give a metal moments that are too large, or that the real one lacks, and can choose the wrong order."], "structure": {"cell": {"a": 6.844, "c": 5.699}, "sites": [["Mn", "2c", "1/3", "2/3", 0], ["Rh", "1a", 0, 0, 0], ["Te", "6k", 0.3286, 0, 0.2497]], "relaxed_in": "r²SCAN+rVV10", "starting_structure": "a calculated one from the Alexandria database"}, "values": {"mean_charges_e": {"Mn": 0.83, "Rh": -0.14, "Te": -0.25}, "mean_basin_volumes_Å3": {"Mn": 12.4, "Rh": 17.6, "Te": 31.4}}, "ground_state": {"method": "r²SCAN+rVV10", "program": "our DFT code", "energy_above_hull_meV_per_atom": 26, "magnetic_order": "antiferromagnetic"}, "run_times": {"this_property": ["Our DFT code, r²SCAN+rVV10 single point with Bader charges (18 atoms, 320 k-points, spin-polarised): 55 s on 16 vCPUs (AMD EPYC)."]}}